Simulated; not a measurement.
{"kind": "the pinning of a ferroelectric domain wall by a point defect", "material": "GaN", "phase": "wurtzite (P6₃mc), whose non-polar parent has flat hexagonal layers. That phase is assumed, and needn't be the stable one, nor switch in practice", "condition": "on its own relaxed lattice", "wall": "180° wall on (10-10), the zigzag inversion boundary IDB*", "defect": "Y in place of Ga, neutral", "site": "at (0.333, 0.667, 0) of the non-polar parent's cell", "method": "Plane-wave PAW DFT at 0 K, with no applied field and no zero-point energy, in our DFT code, whose builds are named with the runs below. The main method is r²SCAN+rVV10, on whose forces the structures were relaxed. The periodic cell has 216 sites and two walls, and is 25 Å long. Its vectors are held at the clean cell's, midway through a step. The defect repeats every 9.5 Å along the wall, one to 99 Å², and every energy is for that area. One wall was put at 4 places, 2.8 Å apart. At each, the defect began on its own site, wherever the switching had carried that, and its diffusion wasn't searched. Deep in a domain the defect lies 7.3 Å or more from either wall. Each time DFT relaxed it, the learned potential PET-MAD then relaxed 11 shaken copies, and DFT tried the lowest other forms that it found, and those from the wall's other places, if any. A wall's stated distance leaves out any slide or lean of under a fifth of a step. At its lowest place, the host's moves and any empty site count from a clean cell whose wall lies only about there, which can shift them by 0.1 Å or more. A climbing elastic band joins each place to the next. It began on the clean wall's path, and on another too where PET-MAD found a lower one from other orders of the moving rows. The wall was held flat, so that all the rows of atoms in one plane reverse together, and PET-MAD proposed the band's steps. A wall that moves row by row meets lower barriers. The values in r²SCAN, PBEsol, LDA and HSE06 are single points on the main method's structures, stretched to each one's own lattice, which tend to agree better than separate relaxations would. Our DFT code's energies are on a shifted 2×2×1 k-mesh, at a cutoff of 540 eV (510 in HSE06). Its search for lower electronic states was on for each of those points, which were closed shells, without spin.", "numerical_checks": "For 55 cases in AlN, GaN and ZnO, a cell of 1.5 or 2 times the area, with longer columns, changed 54 bindings by 0.012 eV on average (7% of their mean size, and 0.15 eV at most, though some under 0.04 eV rose by half or more), and one by 0.22 eV, or 46% (GaN's N vacancy with a charge of +3, which took another form in the wider cell). But the barrier through the defect, less the clean wall's, fell in 46 of the 47 that have one, on average by about 100% of its mean size, and in nine enough to change its sign. For three defects in PbTiO₃, at 2.25 times the area, those two changes were 27% and 87%. For six at HfO₂'s Pbca wall, at twice the area, they were 7% and 104%, and for a charged vacancy the second changed sign. At another of HfO₂'s (010) walls three bindings fell by 8 to 38%, most for a charged vacancy that had held the wall partway through a step. So barriers, and such bindings, hold only for the cell that is named. Other walls of fluorites, and the niobates, hadn't been compared so. In 16 cases VASP's bindings on the same structures differed by 4% on average. Three times as many shaken copies changed none of 15 defects in AlN, HfO₂ and PbTiO₃ by over 1 meV, but shakes can miss a lower form altogether. Only fluorites can have had such starts, and the method says if they did. ", "series": ["The 180° wall on (10-10), the zigzag inversion boundary IDB*, in GaN, on its own relaxed lattice, with a defect at (0.333, 0.667, 0) of the non-polar parent's cell, in a supercell of 216 sites, changing the defect"], "lab_check": "No measured barrier or binding energy was found, nor any directly measured wall energy, so those are unchecked. The main method met five of six marks on walls' structure and gap, which were set beforehand. At GaN's (10-10) wall one domain's Ga layers lie 7.5 pm along c from the other's N layers, against a measured 8 ± 1 (7% less), and the wall expands by 4.7 pm, against 0 ± 4, which is the miss (1.7% of the planes' spacing; Labat et al., doi:10.1021/acsnano.5b03857). That plane is lower than (11-20), as is seen. The gap there is unchanged within 0.4%, where luminescence suggests a fall of 0.55% (arXiv:1607.04036). That met its mark only barely, so small changes of a gap shouldn't be trusted. In GaN with 31% Sc, the steps between facing columns are 2% larger for the metals, and 15% smaller for N, than those imaged in a film that its authors modelled at that share (arXiv:2312.08645).", "frame": "The wall lies in the xy plane, with the domain A above it and B below, and a step moves it upwards, so that B grows. From the non-polar parent, A's cations are shifted against its anions towards +x, and B's towards −x, and at a 90° wall both towards +z as well. A row is a line of atoms along x.", "meanings": "The binding energy is how far the lowest of the wall's places lies below the defect deep in the domain that it prefers. It's about zero or negative for a defect that repels the wall. The highest climb is the largest rise from any place to a later one as the wall passes, where steps beyond those calculated are taken to have the clean barrier.", "binding_energy_eV": {"r²SCAN+rVV10": 0.155, "r²SCAN": 0.14, "PBEsol": 0.145, "LDA": 0.166, "HSE06": 0.141}, "energy_deep_in_B_less_that_deep_in_A_eV": {"r²SCAN+rVV10": 0.0, "r²SCAN": 0.0, "PBEsol": 0.0, "LDA": 0.0, "HSE06": 0.0}, "clean_wall's_barrier_eV": {"r²SCAN+rVV10": 3.439, "r²SCAN": 3.418, "PBEsol": 3.305, "LDA": 3.459, "HSE06": 3.425}, "barrier_of_the_step_through_the_defect_upwards_and_downwards_eV": {"r²SCAN+rVV10": [3.587, 3.353], "r²SCAN": [3.57, 3.352], "PBEsol": [3.403, 3.191], "LDA": [3.566, 3.324], "HSE06": [3.58, 3.364]}, "highest_climb_to_pass_the_defect_upwards_and_downwards_eV": {"r²SCAN+rVV10": [3.615, 3.594], "r²SCAN": [3.578, 3.558], "PBEsol": [3.469, 3.45], "LDA": [3.646, 3.624], "HSE06": [3.587, 3.566]}, "agreement": "The methods agree on the sign of the defect's binding energy to the wall, and span 16% of the largest value. The methods disagree on the sign of the barrier of the step through the defect, as the mean of its two directions, less the clean wall's, and span 130% of the largest value. The methods agree on the sign of the highest climb to pass the defect, in the harder direction, less the clean wall's barrier, and span 14% of the largest value.", "as_the_wall_passes": {"states": ["defect deep in A", "wall 3.7 Å below the defect", "top of band 1", "wall 0.9 Å below the defect", "top of band 2", "wall 1.8 Å above the defect", "top of band 3", "wall 4.6 Å above the defect", "defect deep in B"], "energies_eV": {"r²SCAN+rVV10": [0.0, -0.029, 3.419, -0.155, 3.432, 0.079, 3.46, 0.005, 0.0], "r²SCAN": [0.0, -0.029, 3.395, -0.14, 3.429, 0.077, 3.438, 0.006, 0.0], "PBEsol": [0.0, -0.025, 3.281, -0.145, 3.259, 0.068, 3.324, 0.005, 0.0], "LDA": [0.0, -0.027, 3.441, -0.166, 3.4, 0.076, 3.48, 0.006, 0.0], "HSE06": [0.0, -0.025, 3.398, -0.141, 3.439, 0.075, 3.446, 0.005, 0.0]}}, "in_r²SCAN+rVV10": {"clean_wall_energy_mJ_per_m2": 343, "single_domain": {"lattice_Å": {"a": 3.177, "c": 5.174}, "change_of_polarisation_as_the_wall_passes_by_Berry_phases_µC_per_cm2": 268.4}, "deep_in_A": {"Y in place of Ga": {"distances_to_the_nearest_counter_ions_Å": [2.17, 2.17, 2.18, 2.2, 3.1], "Bader_charge": 1.99}, "furthest_move_of_a_host_atom": "N, by 0.27 Å"}, "deep_in_B": {"Y in place of Ga": {"distances_to_the_nearest_counter_ions_Å": [2.17, 2.17, 2.18, 2.2, 3.1], "Bader_charge": 1.99}, "furthest_move_of_a_host_atom": "N, by 0.27 Å"}, "at_the_lowest_of_the_wall's_places": {"Y in place of Ga": {"distances_to_the_nearest_counter_ions_Å": [2.16, 2.16, 2.18, 2.28, 2.84], "Bader_charge": 2.0}, "furthest_move_of_a_host_atom": "N, by 0.29 Å"}}, "from_the_last_filled_level_to_the_first_empty_one_on_the_k-mesh_deep_in_A_deep_in_B_and_at_the_lowest_place_eV": {"r²SCAN+rVV10": [3.3, 3.3, 3.28], "HSE06": [4.13, 4.13, 4.11], "with_the_walls_and_no_defect": {"r²SCAN+rVV10": 3.28, "HSE06": 4.11}}, "structure_in_r²SCAN+rVV10": {"about": "The atoms within 3.9 Å of the defect at the lowest of the wall's places, in Å from it.", "atoms": ["Y 0.000 0.000 0.000", "N -0.469 1.800 1.100", "N -0.469 -1.800 1.100", "N 0.230 0.000 -2.164", "N 2.280 0.000 0.006", "N -2.838 0.000 0.060", "Ga 2.173 0.000 -1.933", "Ga -2.379 -1.660 1.002", "Ga -2.379 1.660 1.002", "Ga 0.244 -3.216 0.079", "Ga 0.244 3.217 0.079", "Ga 0.255 1.630 2.854", "Ga 0.255 -1.631 2.854", "Ga -0.443 -1.620 -2.864", "Ga -0.443 1.620 -2.863", "Ga 2.851 -1.578 0.927", "Ga 2.851 1.578 0.927", "Ga -3.000 0.000 -1.908", "N 0.177 -3.166 -1.882", "N 0.177 3.167 -1.882", "N -0.387 0.000 3.712", "N 2.224 -3.177 0.052", "N 2.224 3.177 0.052", "N 2.205 -1.590 2.782", "N 2.205 1.591 2.782"]}, "run_times": ["r²SCAN+rVV10 relaxation of the unit cell in our DFT code, with starts or steps proposed by the learned potential PET-MAD, and its Berry phases (4 atoms): 25 s on 8 vCPUs (AMD EPYC).", "r²SCAN+rVV10 relaxations and elastic bands of a clean wall in our DFT code, with starts or steps proposed by the learned potential PET-MAD (36 atoms): 317 s on 8 vCPUs (AMD EPYC).", "r²SCAN+rVV10 single points in our DFT code, with a search for lower electronic states (36 atoms): 57 s on 8 vCPUs (AMD EPYC).", "r²SCAN+rVV10 relaxations and elastic bands of the clean wall in the defect's cell, in our DFT code, with starts or steps proposed by the learned potential PET-MAD (216 atoms): 1,372 s on 32 vCPUs (AMD EPYC).", "r²SCAN+rVV10 relaxations of the defect with the wall at one place, in our DFT code, with starts or steps proposed by the learned potential PET-MAD, 6 runs (216 atoms): 140 to 200 s each on 16 vCPUs (AMD EPYC).", "r²SCAN+rVV10 relaxations in our DFT code, where the defect's forms at the wall's places differed, from each other's: 5 s on 16 vCPUs (AMD EPYC).", "r²SCAN+rVV10 elastic bands of one step of the wall, in our DFT code, with starts or steps proposed by the learned potential PET-MAD, 3 runs (216 atoms): 961 to 1,915 s each on 16 vCPUs (AMD EPYC).", "r²SCAN+rVV10 single points in our DFT code, with a search for lower electronic states, 2 runs (216 atoms): 288 to 1,037 s each on 16 vCPUs (AMD EPYC).", "r²SCAN relaxation of the unit cell in our DFT code, with starts or steps proposed by the learned potential PET-MAD, and its Berry phases (4 atoms): 25 s on 8 vCPUs (AMD EPYC).", "r²SCAN single points in our DFT code, with a search for lower electronic states, 2 runs (216 atoms): 179 to 927 s each on 16 vCPUs (AMD EPYC).", "PBEsol relaxation of the unit cell in our DFT code, with starts or steps proposed by the learned potential PET-MAD, and its Berry phases (4 atoms): 22 s on 8 vCPUs (AMD EPYC).", "PBEsol single points in our DFT code, with a search for lower electronic states, 2 runs (216 atoms): 154 to 320 s each on 16 vCPUs (AMD EPYC).", "LDA relaxation of the unit cell in our DFT code, with starts or steps proposed by the learned potential PET-MAD, and its Berry phases (4 atoms): 28 s on 8 vCPUs (AMD EPYC).", "LDA single points in our DFT code, with a search for lower electronic states, 2 runs (216 atoms): 149 to 302 s each on 16 vCPUs (AMD EPYC).", "HSE06 relaxation of the unit cell in our DFT code, with starts or steps proposed by the learned potential PET-MAD (4 atoms): 28 s on 8 vCPUs (AMD EPYC).", "HSE06 single points in our DFT code, with a search for lower electronic states (216 atoms): 109 s on one H200.", "HSE06 single points in our DFT code, with a search for lower electronic states (216 atoms): 216 s on one H100."]}